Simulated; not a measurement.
{"formula": "Ti5NbAl4", "space_group": "P4/mmm", "property": "magnetic ground state among collinear orders", "method": {"name": "r²SCAN", "program": "dft", "known_error": "On metals with no moment on V to Ni or in an f shell in our tests, it told rightly whether a magnet has a net moment or is an antiferromagnet in 4 of 7, gave moments to 7 of 18 that have no magnetic order, and made weak magnets' moments several times too large. Its competing phases and elements may have used any of our builds. Put on one zero, their energies agreed within 0.13 meV per atom in nine of ten, but about one magnetic run in fifty ended in another state."}, "notes": ["The moments are spins alone, and a site's is that within a sphere whose radius is about 0.4 of its atom's shortest bond.", "A label such as Ti1 counts that element's sites, in the structure's order.", "The polarisation is averaged over about 0.1 eV.", "r²SCAN can give a metal moments that are too large, or that the real one lacks, and can choose the wrong order."], "caution": "Some of these results are doubtful; see the notes after them.", "values": {"magnetic_order": "ferrimagnetic", "kind_of_order_is_decided_in_this_method": true, "net_moment_μB_per_formula_unit": 1.02, "magnetisation_T": 0.072, "site_moments_μB": {"Ti1": -0.69, "Ti2": 0.72}, "spin_polarisation_at_fermi_level_percent": 9, "list_of_orders": [{"order": "the ground state's order (spins opposed in all of the Ti1–Ti2 pairs at 2.90 Å, none of the Ti1–Ti1 pairs at 3.33 Å and none of the Ti2–Ti2 pairs at 9.05 Å)", "energy_meV_per_magnetic_atom": 0}, {"order": "spins opposed in all of the Ti1–Ti2 pairs at 2.90 Å, none of the Ti1–Ti1 pairs at 3.33 Å and all of the Ti2–Ti2 pairs at 9.05 Å", "energy_meV_per_magnetic_atom": 6.2}, {"order": "spins opposed in all of the Ti1–Ti2 pairs at 2.90 Å, all of the Ti1–Ti1 pairs at 3.33 Å and all of the Ti2–Ti2 pairs at 9.05 Å (0.6 μB on Ti)", "energy_meV_per_magnetic_atom": 10.7}]}, "structure": {"cell": {"a": 3.333, "c": 14.852}, "sites": [["Ti", "1a", 0, 0, 0], ["Ti", "2g", 0, 0, 0.1952], ["Ti", "2g", 0, 0, 0.398], ["Nb", "1d", 0.5, 0.5, 0.5], ["Al", "2h", 0.5, 0.5, 0.0976], ["Al", "2h", 0.5, 0.5, 0.2967]], "relaxed_in": "r²SCAN", "starting_structure": "a calculated one from the Alexandria database"}, "ground_state": {"method": "r²SCAN", "program": "dft", "energy_above_hull_meV_per_atom": 92}, "notes_on_the_results": {"notes": ["By their coarse meshes of k-points, the list's energies can be several meV off.", "In a separate calculation of its elastic constants at 0 K, a strain lowered the structure's energy, so it came out mechanically unstable. These values are for it undistorted.", "Spins are opposed in all of the Ti1–Ti2 pairs at 2.90 Å and in none of the Ti1–Ti1 pairs at 3.33 Å.", "This is the lowest state found from 14 collinear starts. The list's distances and energies, per magnetic atom, are from rougher runs with fewer k-points, on the structure relaxed from parallel spins. Some spins of a parallel start turned over by themselves, so there is no relaxed parallel state to compare with. The list leaves out further states, from +11.2 up. The atoms that count as magnetic here are 3/5 of the Ti."]}}